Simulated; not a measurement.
{"formula": "Ti4CoRh", "space_group": "P4/mmm", "property": "plasma frequency and Fermi velocity", "method": {"name": "r²SCAN", "program": "The DFT code and BoltzTraP2 26.3.1", "known_error": "In our tests on 28 metals, its plasma frequencies missed the measured ones by 13% in the median and were mostly too high, most of all in the magnets Fe and FeSn, at 1.7 and 2.6 times the measured."}, "notes": ["BoltzTraP2 interpolated the bands from 768 irreducible k-points. The sums over the Fermi surface are at 300 K, without spin–orbit coupling. The plasma frequency is Drude's, unscreened. All electrons are taken to have one mean free path λ, which isn't calculated. Correlations that make electrons heavier are left out.", "These are the figures of the magnetic order that is given, and can change much with that order.", "The remaining notes are on the crystal's structure and ground state.", "r²SCAN puts the magnetic metals Cr, Fe and Co too low in energy beside many of their compounds, so one that has been made can seem unstable, most of all where that element is among its competing phases.", "r²SCAN can give a metal moments that are too large, or that the real one lacks, and can choose the wrong order."], "caution": "The crystal's structure or ground state is in some doubt; see the notes after the results.", "structure": {"cell": {"a": 3.03, "c": 9.687}, "sites": [["Ti", "2g", 0, 0, 0.3359], ["Ti", "2h", 0.5, 0.5, 0.1527], ["Co", "1a", 0, 0, 0], ["Rh", "1d", 0.5, 0.5, 0.5]], "relaxed_in": "r²SCAN", "starting_structure": "a calculated one from the Open Quantum Materials Database"}, "values": {"plasma_frequency_eV": 3.6, "rms_fermi_velocity_1e5_m_per_s": 3.49, "resistivity_times_mean_free_path_1e-16_ohm_m2": 13.9, "lowest_plasma_frequency_eV": 2.05, "highest_plasma_frequency_eV": 4.16, "resistivity_times_mean_free_path_along_best_axis_1e-16_ohm_m2": 10.4, "resistivity_times_mean_free_path_along_worst_axis_1e-16_ohm_m2": 42.1}, "ground_state": {"method": "r²SCAN", "program": "dft", "energy_above_hull_meV_per_atom": 13, "magnetic_order": "antiferromagnetic", "kind_of_order_is_decided_in_this_method": false}, "notes_on_the_results": {"notes": ["The plasma frequency is 4.16 eV in the ab plane and 2.05 along c, with a root mean square of 3.60. On their own k-mesh, these sums have 0.60 states per eV and atom at the Fermi level.", "The resistivity times λ is 10.4 × 10⁻¹⁶ Ω m² in the ab plane and 42.1 along c, with a harmonic mean of 13.9.", "The remaining notes are on the crystal's structure and ground state.", "The magnetic order is undecided, since the lowest states are too close to rank with confidence."]}, "run_times": {"this_property": ["r²SCAN single point with band energies, 8 runs (12 atoms, 512 k-points, spin-polarised): from 25 s (bands at 63 k-points) to 53 s (bands at 320 k-points) on 16 vCPUs (AMD EPYC), summing to 5.1 min.", "BoltzTraP2, band interpolation and Boltzmann transport, 4 runs (12 atoms, 24 bands): from 5 s (63 irreducible k-points) to 13 s (768 irreducible k-points) on 4 vCPUs (Intel Xeon), summing to 31 s.", "Together these used 83 vCPU-minutes."]}}